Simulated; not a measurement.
{"subject": "Segregation of O as an interstitial, at charge 0, to the Σ3 (112)[1-10] symmetric tilt boundary of Si (diamond)", "series": ["Guests as interstitials at the Σ3 (112)[1-10] symmetric tilt boundary of Si (diamond), in which the guest or its charge changes", "O as an interstitial, at charge 0, at the grain boundaries of Si (diamond), in which the boundary changes"], "method": "Plane-wave PAW r²SCAN, at a cutoff of 540 eV, with no spin–orbit coupling, zero-point energy or entropy. The periodic cell has 224 sites and one guest for every 1.45 nm² of the boundary, 10.2 Å from its images. Its size is fixed, and its second boundary is 15.9 Å away. The learned potential PET-MAD proposed forms at the boundary from 90 starts. r²SCAN relaxed 9 of those forms, mostly the likeliest to be lowest, and then 9 distortions of its lowest. The perfect crystal, in a cell of 216 sites, was searched likewise. Throughout, the perfect crystal included, the guest is an added atom. It may prefer another sort of site, which isn't compared here. The boundary has more symmetry than the whole cell, so some of the forms that were relaxed may be near copies. Only the lowest of any that match is listed. A guest beside a vacancy wasn't tried, and a large one may lie lower there. Relaxations ran to 0.015 eV/Å, looser than the program's default, on 3 k-points with a Gaussian smearing of 0.01 eV. Each energy is a single point, with a search for lower electronic states, extrapolated to no smearing. The other cells' meshes are about as dense. The other methods are such single points on r²SCAN's lowest structures, scaled to their own volume of Si: HSE06 (510 eV, lengths × 0.999), DD-PBE0 (510 eV, lengths × 1.0024) and PBEsol (510 eV, lengths × 0.9978). DD-PBE0 is the dielectric-dependent hybrid, with 8.5% of exact exchange, from r²SCAN's ε∞ of the crystal. The hybrids' search is the program's lighter one, without its test of stability. Levels are one-electron energies, averaged over the k-points and counted from the perfect crystal's valence edge in the same method. Up to four near the gap are listed, if they lie in it or have a fifth of their weight near the guest. Neighbours are an element's atoms up to 1.25 times as far as its nearest. A segregation energy is a form's energy less that of the guest's lowest form in the perfect crystal, so a negative one means that the boundary binds it. Whether the guest would dissolve or precipitate isn't tested.", "known_errors": "In our tests on 11 cases in semiconductors, twice the area moved the lowest segregation energy by 0.02 eV on average (5% of the mean size, and at most 0.15 eV). Harder searches on other potentials found a form over 0.05 eV lower, in the bulk or at the boundary, in none of 20 random cases.", "lab_check": "Too few measurements could be compared to pass or fail our segregation energies in semiconductors. The mean error of r²SCAN was 0.62 eV for 3 enthalpies in polycrystalline Si (52% of their size, with all of ours too weakly bound). The median of three of our higher-energy boundaries stood for a polycrystal.", "clean_boundary": {"method": "r²SCAN", "crystal": "diamond", "sigma": 3, "disorientation_deg": 60.0, "energy_J_m2": 0.426, "excess_volume_A": 0.39, "work_of_separation_J_m2": 2.94, "roomiest_hole_radius_A": 3.09, "roomiest_hole_radius_in_the_bulk_A": 2.36, "repeat_in_coincidence_cells": 2, "found_by": "A search of 14,208 trials on interatomic potentials, ranked by the learned PET-MAD, varied the grains' slide, the boundary's number of atoms and its repeat, at the crystal's composition. r²SCAN relaxed the lowest candidates, and this is the lowest of those that ended soundly, or the simplest that ties with it.", "potential's_drop_across_each_grain_of_this_cell_V": 0.13}, "gap_of_the_perfect_crystal_eV": {"r²SCAN": 0.77, "HSE06": 1.14, "DD-PBE0": 0.99, "PBEsol": 0.47}, "in_the_perfect_crystal": [{"form": "interstitial", "r²SCAN": {"nearest_site_of_the_clean_cell_A": 1.19, "guest_to_neighbours_A": {"Si": [1.61, 1.61]}, "guest_Voronoi_volume_A3": 18.9, "largest_move_of_the_host_A": 0.42, "guest_Bader_charge_e": -1.73, "levels": []}, "HSE06": {"levels": []}}], "at_the_boundary": [{"form": "interstitial, 2.9 Å from the plane", "r²SCAN": {"nearest_site_of_the_clean_cell_A": 1.34, "guest_to_neighbours_A": {"Si": [1.64, 1.65]}, "guest_Voronoi_volume_A3": 22.4, "largest_move_of_the_host_A": 0.35, "guest_Bader_charge_e": -1.7, "levels": [], "segregation_energy_eV": -0.77}, "HSE06": {"levels": []}}, {"form": "interstitial, 2.9 Å from the plane", "r²SCAN": {"nearest_site_of_the_clean_cell_A": 1.34, "guest_to_neighbours_A": {"Si": [1.64, 1.64]}, "guest_Voronoi_volume_A3": 22.4, "largest_move_of_the_host_A": 0.35, "guest_Bader_charge_e": -1.7, "levels": [], "segregation_energy_eV": -0.72}}, {"form": "interstitial, 1.2 Å from the plane", "r²SCAN": {"nearest_site_of_the_clean_cell_A": 1.37, "guest_to_neighbours_A": {"Si": [1.64, 1.64]}, "guest_Voronoi_volume_A3": 23.6, "largest_move_of_the_host_A": 0.33, "guest_Bader_charge_e": -1.71, "levels": [], "segregation_energy_eV": -0.65}}, {"form": "interstitial, 0.8 Å from the plane", "r²SCAN": {"nearest_site_of_the_clean_cell_A": 1.36, "guest_to_neighbours_A": {"Si": [1.64, 1.65]}, "guest_Voronoi_volume_A3": 22.9, "largest_move_of_the_host_A": 0.34, "guest_Bader_charge_e": -1.71, "levels": [], "segregation_energy_eV": -0.6}}, {"form": "interstitial, 2.0 Å from the plane", "r²SCAN": {"nearest_site_of_the_clean_cell_A": 1.24, "guest_to_neighbours_A": {"Si": [1.63, 1.63]}, "guest_Voronoi_volume_A3": 17.7, "largest_move_of_the_host_A": 0.39, "guest_Bader_charge_e": -1.72, "levels": [], "segregation_energy_eV": -0.6}}], "lowest_form": {"segregation_energy_eV": {"r²SCAN": -0.77, "HSE06": -0.8, "DD-PBE0": -0.76, "PBEsol": -0.71}, "agreement": "The methods agree on the sign. In r²SCAN, HSE06, DD-PBE0 and PBEsol the boundary binds the guest. They span 0.09 eV, or 11% of the largest."}, "structure": {"about": "The lowest form at the boundary, relaxed in r²SCAN, in Å, from the guest outwards. The boundary is normal to z.", "cell": [[11.549, 9.43, 0.0], [-3.85, 9.43, 0.0], [0.0, 0.0, 31.896]], "atoms": "O 0.00 0.00 0.00; Si 0.79 0.87 1.14; Si 0.05 -0.34 -1.61; Si 0.08 -2.67 -1.52; Si 0.19 -0.18 3.15; Si 0.16 3.10 0.72; Si -1.94 0.49 -2.56; Si 1.99 0.55 -2.60; Si 3.24 0.77 0.91; Si -1.86 -3.33 -0.39; Si 3.80 -0.18 -1.27; Si 1.98 -3.49 -0.36; Si -1.85 3.57 -0.47; Si -1.84 -1.42 3.33; Si -3.87 -0.19 -1.32; Si 2.00 -1.66 3.41; Si -1.86 2.83 -2.67; Si 1.99 3.79 -0.56; Si -1.84 -3.38 1.97; Si 1.97 2.90 -2.70; Si 1.97 -3.51 1.99; Si -4.47 0.73 0.84; Si -3.82 -2.55 -1.40; Si 3.87 -2.55 -1.38; Si 3.83 -0.21 3.00; Si -3.88 -0.21 2.96; Si -3.86 3.02 0.65; Si 3.85 3.04 0.66; Si 0.79 1.46 4.72; Si 0.06 -3.44 -3.73; Si -1.93 -0.28 -4.78; Si 2.00 -0.25 -4.80; Si 0.04 3.70 -3.74; Si 0.11 4.71 2.43; Si 0.03 -4.79 2.40; Si -1.89 -2.63 -4.79; Si 1.99 -2.60 -4.79; Si 3.24 1.43 4.64; Si 0.03 0.54 -5.82; Si 0.14 3.75 4.57; Si -1.86 -5.65 -0.59; Si -3.81 -3.37 -3.64; Si -5.72 0.54 -2.58; Si 5.80 0.52 -2.40; Si -1.84 -2.39 5.56; Si 1.99 6.11 -0.36; Si 2.01 -2.58 5.59; Si 3.88 4.65 2.41; Si -3.72 -4.78 2.39; Si 3.91 3.70 -3.73; Si -4.46 1.42 4.60; Si 0.05 2.90 -5.94; Si -5.71 -3.47 -0.34; Si 2.01 6.07 2.00; Si -5.69 -1.67 3.37; Si 0.17 0.64 6.84; Si 5.85 3.60 -0.47; Si 5.87 -1.41 3.34; Si 0.08 -5.78 -3.78; Si 0.11 -1.72 6.71; Si -5.70 -3.54 2.00; Si 5.83 2.85 -2.66; Si 3.86 3.73 4.56; Si 0.04 6.07 -3.62; Si -3.80 0.53 -5.98; Si 3.92 0.55 -5.92; Si 0.01 -5.71 4.55; Si -1.87 -6.54 -2.72; Si -1.85 4.46 5.63; Si -3.70 -6.40 0.65; Si 5.80 -0.25 -4.67; Si -5.70 -0.25 -4.79; Si 2.01 4.67 5.67; Si -1.84 -4.77 5.66; Si -3.78 2.88 -5.98; Si 3.91 2.92 -5.94; Si -7.58 -0.18 -1.32; Si -3.84 0.63 6.74; Si 3.86 0.63 6.77; Si -3.81 -5.74 -3.74; Si -3.79 -1.73 6.70; Si -5.72 -2.60 -4.77; Si 3.91 -1.73 6.71; Si -1.89 -3.40 -7.01; Si 0.04 -0.26 -8.01; Si 2.00 -3.39 -7.01; Si 3.94 6.89 -1.39; Si -7.51 -0.20 2.97; Si 3.91 6.07 -3.63; Si -1.86 1.40 7.81; Si -3.70 -5.70 4.55; Si -1.86 3.69 -7.07; Si 1.98 3.69 -7.04; Si -5.69 -2.57 5.57; Si 2.04 1.44 8.00; Si 0.05 -2.64 -8.10; Si 1.97 6.83 -4.75; Si -1.85 3.75 7.87; Si 2.01 3.81 7.88; Si -3.80 -0.24 -8.22; Si 3.92 -0.22 -8.18; Si 2.02 7.05 5.56; Si 5.86 4.46 5.62; Si -3.09 -8.69 0.84; Si 0.08 -2.51 8.93; Si -1.88 -5.75 -7.05; Si -3.80 -2.59 -8.12; Si 3.91 -2.58 -8.11; Si 1.90 0.55 -9.20; Si -1.79 0.55 -9.23; Si 1.97 6.05 -6.98; Si -3.81 -6.53 -5.95; Si -5.71 -3.39 -7.00; Si -3.07 -8.00 4.61; Si -1.84 -5.62 7.87; Si 5.86 1.40 7.80; Si 5.83 3.69 -7.06; Si -5.67 1.44 7.96; Si -1.84 2.91 -9.28; Si 1.96 2.91 -9.25; Si -3.77 -2.52 8.90; Si 3.93 -2.52 8.91; Si 0.07 4.56 8.98; Si 0.09 -4.86 8.99; Si -1.87 0.62 10.07; Si -1.86 -1.74 10.01; Si 2.02 -1.73 10.02; Si 2.03 0.63 10.19; Si 5.85 3.76 7.86; Si 3.94 4.57 8.99; Si 0.06 -3.48 -10.31; Si -3.78 -4.87 8.97; Si -5.81 0.55 -9.21; Si 3.97 7.71 6.71; Si 5.91 0.55 -9.22; Si 0.06 3.75 -10.39; Si 3.90 6.80 -8.09; Si 0.06 1.42 11.18; Si -3.83 -8.89 -5.80; Si 5.86 2.91 -9.27; Si -1.16 -0.24 -11.37; Si 1.29 -0.24 -11.36; Si -1.90 -6.53 -9.27; Si -3.79 -3.28 -10.36; Si 5.84 0.62 10.06; Si -5.68 -1.72 10.02; Si -5.67 0.64 10.16; Si 3.91 3.57 -10.41; Si -3.68 -8.80 6.77; Si 0.07 3.77 11.19; Si -1.80 -2.53 -11.41; Si 1.92 -2.54 -11.40; Si 0.06 -5.86 -10.41; Si 3.94 6.92 8.92; Si -3.75 1.43 11.28; Si 0.06 6.15 -10.35; Si 3.96 1.43 11.29; Si -3.79 -5.68 -10.39; Si 3.94 3.78 11.21; Si 3.91 5.95 -10.31; Si 0.08 -5.65 11.21; Si -1.86 -2.53 12.22; Si 2.02 -2.53 12.22; Si 3.89 9.17 -8.00; Si 2.00 7.69 10.01; Si 0.07 2.85 -12.59; Si -5.79 -2.54 -11.40; Si -6.42 -0.24 -11.36; Si -3.78 -5.66 11.19; Si 6.53 -0.24 -11.37; Si -1.75 1.40 -13.00; Si 1.89 1.39 -13.00; Si -1.84 4.53 12.34; Si 1.99 4.53 12.32; Si 0.07 -1.72 13.24; Si -1.86 -4.90 12.33; Si 0.06 0.62 13.38; Si -3.78 2.61 -12.64; Si 3.91 2.61 -12.64; Si 2.05 6.90 -11.41; Si -5.68 -2.53 12.22; Si -3.77 -1.68 13.29; Si 3.93 -1.68 13.29; Si -3.77 0.65 13.54; Si -1.81 -3.46 -13.55; Si 3.94 0.65 13.54; Si 1.95 -3.46 -13.55; Si 1.99 6.90 12.22; Si -3.79 -8.01 11.18; Si -5.81 1.39 -13.00; Si 5.94 1.40 -13.00; Si -5.69 -4.89 12.33; Si -3.78 -6.58 -12.59; Si 0.07 4.73 -13.95; Si 0.07 -4.86 -13.96; Si 1.92 1.36 14.63; Si -1.78 1.36 14.66; Si 2.04 5.97 -13.56; Si -5.75 -3.46 -13.56; Si -1.82 3.72 14.57; Si -1.16 0.44 -15.10; Si 1.97 3.72 14.56; Si 1.30 0.44 -15.11; Si -3.78 -4.70 -13.95; Si 3.92 4.57 -13.97; Si -1.78 -1.85 -15.30; Si 1.92 -1.85 -15.30; Si 0.07 -2.61 15.37; Si -1.89 -5.71 14.56; Si -5.78 1.36 14.64; Si 3.92 7.71 13.24; Si 5.92 1.36 14.66; Si -3.78 -2.42 15.47; Si 3.92 -2.42 15.47; Si 5.88 3.72 14.57; Si 0.07 4.65 15.61; Si 0.07 -4.93 15.58; Si -6.40 0.44 -15.11; Si 6.54 0.44 -15.10; Si -3.79 -8.81 13.38; Si -5.78 -1.85 -15.30; Si 3.92 4.50 15.58; Si -3.78 -4.78 15.61; Si 2.07 7.58 -15.30; Si 3.92 6.82 15.36"}, "run_times": ["relaxations with the learned potential PET-MAD, which propose the guest's sites, 2 runs (216 to 224 atoms): 289 to 627 s each on 16 vCPUs (AMD EPYC).", "r²SCAN relaxation, 5 runs (216 to 217 atoms): 128 to 465 s each on 8 vCPUs (AMD EPYC).", "r²SCAN single point, with a search for lower electronic states, in the DFT code, 2 runs (216 to 217 atoms): 23 to 24 s each on one H200.", "r²SCAN band edges of the perfect crystal (2 atoms): 3 s on 16 vCPUs (AMD EPYC).", "HSE06 stresses of the perfect crystal, for its lattice, in the DFT code (2 atoms): 7 s on 16 vCPUs (AMD EPYC).", "HSE06 single point, with a search for lower electronic states, in the DFT code, 2 runs (216 to 217 atoms): 44 to 52 s each on one H200.", "HSE06 band edges of the perfect crystal (2 atoms): 4 s on 16 vCPUs (AMD EPYC).", "r²SCAN electronic permittivity of the perfect crystal (2 atoms): 3 s on 16 vCPUs (AMD EPYC).", "DD-PBE0 stresses of the perfect crystal, for its lattice, in the DFT code (2 atoms): 12 s on 16 vCPUs (AMD EPYC).", "DD-PBE0 single point, with a search for lower electronic states, in the DFT code, 2 runs (216 to 217 atoms): 52 s each on one H200.", "DD-PBE0 band edges of the perfect crystal (2 atoms): 6 s on 16 vCPUs (AMD EPYC).", "PBEsol stresses of the perfect crystal, for its lattice, in the DFT code (2 atoms): 3 s on 16 vCPUs (AMD EPYC).", "PBEsol single point, with a search for lower electronic states, in the DFT code (217 atoms): 14 s on one H200.", "PBEsol single point, with a search for lower electronic states, in the DFT code, 3 runs (216 to 225 atoms): 13 to 19 s each on one H100.", "PBEsol band edges of the perfect crystal (2 atoms): 3 s on 16 vCPUs (AMD EPYC).", "r²SCAN relaxation, 19 runs (224 to 225 atoms): 117 to 456 s each on 16 vCPUs (AMD EPYC, Intel Xeon, Intel Xeon 6975P-C).", "r²SCAN relaxation (224 atoms): 12 s on one H100.", "r²SCAN single point, with a search for lower electronic states, in the DFT code, 7 runs (224 to 225 atoms): 245 to 621 s each on 16 vCPUs (AMD EPYC, Intel Xeon).", "HSE06 single point, with a search for lower electronic states, in the DFT code, 2 runs (224 to 225 atoms): 48 to 57 s each on one H100.", "DD-PBE0 single point, with a search for lower electronic states, in the DFT code, 2 runs (224 to 225 atoms): 53 to 60 s each on one H100."]}